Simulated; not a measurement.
{"material": "amorphous Ti₀.₉Si₀.₁O₂ on monolayer WSe₂", "family": "amorphous insulators on monolayer channels", "design": {"channel": "WSe2", "host": "Ti", "guest": "Si", "share": 0.1, "nitrogen": 0}, "what": "one periodic stack of amorphous Ti₀.₉Si₀.₁O₂ and monolayer WSe₂, with two interfaces", "formula": "Ti37W12H8O86Se24Si4", "method": "A stack is periodic, with one perfect trigonal prismatic sheet of 12 formula units between the two faces of a film of the insulator. The film was melted and quenched alone by the learned potential PET-MAD, with every mass set to 25 u, and four hydrogens on each face, which extra anions balance (two H₂O in an oxide). Restraints kept it within 21 Å, the anions apart, and each hydrogen on an anion near its face. That potential, with D3's dispersion, laid the sheet on the film and set the stack's height. Then r²SCAN+rVV10 relaxed its atoms for up to about eight steps at Γ, and r²SCAN at one other k-point lined up the sheet and the film's middle by the potentials at their atoms. The insulator's edges are medians over 6 cells of the glass alone, which PET-MAD quenched and r²SCAN relaxed. They are from PBE0 with 1/ε∞ of exact exchange, in one snapshot of PET-MAD's zero-point and 300 K vibrations. The sheet is cut from the 2H crystal, as r²SCAN+rVV10 relaxes that. Its edges are the free sheet's in HSE06, each moved as spin–orbit coupling moves r²SCAN's. The code is our DFT code, but for the crystal, the spin–orbit shifts and the glass's ε∞, which are VASP's.", "check_against_measurements": {"summary": "This method failed its check, against 20 barriers for holes by photoemission on MoS₂ and WS₂ of one or more layers. A change of insulator was 1.31 eV off (root mean square), where 0.5 was allowed and predicting no change gives 1.28. The values were 1.0 eV off, and the worst, one each of TiO₂ and ZnO, 2.5 eV. Three changes of channel on silica were 0.95 eV off, against 0.57. Six conduction edges by internal photoemission were from 0.4 eV too low to 1.4 eV too high. These figures are from before hydrogen was tethered to the anions in the melt. The channel's gap, which the barrier for electrons subtracts, is unchecked, as are the density, the permittivity and the bonds.", "properties": {}}, "caveats": ["The barriers rest on the dipoles of the film's faces, which the potential and the assumed amount of hydrogen set, and the standard errors leave that out. The potential feels no long-range field, and nothing keeps a film unpolarised. So a stack's barriers are for the film's middle, between faces whose own can differ by 2 eV. An insulator that is grown on a sheet may meet it quite differently, and its screening of the sheet's gap isn't included.", "A stack has a gap if r²SCAN gives it over 0.3 eV at its one k-point. The others are averaged in, and the mean is unsound if they are the majority.", "By our own rule, a cell is partly crystallised if its cations' strongest Bragg peak is over half a perfect crystal's. Glassy ones have 0.15 to 0.4 of it, and some lie between.", "The hybrid's gaps of these glasses can miss those of real films by about 2 eV either way. Silica's is 9.9 eV against a measured 8.9 (Afanas'ev and Stesmans, 2000).", "The quick quench leaves defects in some films, such as molecules of water, or silicon with under four anions."], "this_stack": {"electron_barrier_ev": -0.4, "hole_barrier_ev": 3.637, "r2scan_gap_at_one_k_point_ev": 0.765}, "mean_of_all_stacks": {"electron_barrier_ev": -0.277, "hole_barrier_ev": 3.514, "percent_with_a_gap": 93.75}, "partly_crystallised": false, "strongest_bragg_peak_of_the_cations": 0.222, "closest_pair_across_without_hydrogen": {"atoms": "Se–O", "angstrom": 3.1}, "hydrogens_on_no_anion": 0, "oxygens_with_two_or_more_hydrogens": 1, "silicons_with_under_four_anions": 0, "quench_ps": 15.3, "structure_from_learned_potential": {"lattice_angstrom": [[11.424, 0.0, 0.0], [-5.712, 9.894, 0.0], [0.0, 0.0, 24.425]], "sites_fractional": [["W", 0.1891, 0.6901, 0.0532], ["Se", 0.8544, 0.3563, 0.9848], ["Se", 0.8547, 0.3569, 0.1203], ["W", 0.3562, 0.0245, 0.0543], ["Se", 0.022, 0.6904, 0.9858], ["Se", 0.0211, 0.6892, 0.121], ["W", 0.1879, 0.1916, 0.0543], ["Se", 0.8555, 0.8572, 0.985], ["Se", 0.8539, 0.8567, 0.1215], ["W", 0.3553, 0.5239, 0.0526], ["Se", 0.022, 0.1899, 0.985], ["Se", 0.0205, 0.1912, 0.1216], ["W", 0.5218, 0.8572, 0.0533], ["Se", 0.1883, 0.5241, 0.9846], ["Se", 0.1894, 0.5235, 0.1203], ["W", 0.5213, 0.3575, 0.0534], ["Se", 0.19, 0.0259, 0.9877], ["Se", 0.1878, 0.0238, 0.1222], ["W", 0.6883, 0.6904, 0.0529], ["Se", 0.3538, 0.3557, 0.9853], ["Se", 0.3553, 0.3587, 0.1216], ["W", 0.8546, 0.0233, 0.0531], ["Se", 0.5224, 0.6915, 0.9847], ["Se", 0.5214, 0.69, 0.121], ["W", 0.6873, 0.19, 0.053], ["Se", 0.3554, 0.8582, 0.9856], ["Se", 0.355, 0.8561, 0.1217], ["W", 0.8535, 0.5232, 0.0528], ["Se", 0.5205, 0.1902, 0.9855], ["Se", 0.5224, 0.1916, 0.1219], ["W", 0.0206, 0.8572, 0.0539], ["Se", 0.6873, 0.5233, 0.9845], ["Se", 0.6882, 0.5242, 0.1212], ["W", 0.0222, 0.3571, 0.0527], ["Se", 0.6882, 0.0238, 0.9851], ["Se", 0.6882, 0.024, 0.1212], ["O", 0.0994, 0.5769, 0.3363], ["O", 0.3203, 0.9973, 0.8746], ["O", 0.4867, 0.949, 0.8061], ["Ti", 0.7945, 0.0383, 0.6837], ["O", 0.693, 0.1274, 0.659], ["Ti", 0.8323, 0.4439, 0.7948], ["O", 0.427, 0.1514, 0.7967], ["O", 0.8739, 0.4398, 0.3978], ["O", 0.0489, 0.443, 0.2292], ["Ti", 0.186, 0.024, 0.8406], ["O", 0.0201, 0.467, 0.5603], ["O", 0.6851, 0.4366, 0.8227], ["O", 0.9653, 0.7407, 0.3985], ["O", 0.6087, 0.809, 0.784], ["O", 0.6589, 0.9637, 0.5248], ["O", 0.2598, 0.9365, 0.6678], ["Ti", 0.5596, 0.9939, 0.4684], ["O", 0.9323, 0.1231, 0.4009], ["Ti", 0.2104, 0.654, 0.5268], ["Ti", 0.6306, 0.0561, 0.5767], ["Si", 0.7468, 0.4518, 0.3761], ["Ti", 0.9896, 0.7763, 0.5876], ["Ti", 0.9839, 0.8528, 0.4581], ["O", 0.1685, 0.9408, 0.4589], ["Ti", 0.3301, 0.5112, 0.6027], ["O", 0.8553, 0.9276, 0.7191], ["O", 0.3599, 0.1752, 0.615], ["Ti", 0.2877, 0.3761, 0.819], ["O", 0.153, 0.094, 0.686], ["O", 0.7103, 0.0939, 0.4222], ["Ti", 0.7451, 0.6834, 0.3655], ["Ti", 0.0677, 0.6498, 0.3964], ["O", 0.9663, 0.7666, 0.7188], ["O", 0.3721, 0.7877, 0.4925], ["O", 0.4003, 0.3479, 0.3738], ["Si", 0.2741, 0.9551, 0.4108], ["O", 0.6335, 0.5442, 0.639], ["O", 0.4585, 0.2823, 0.4712], ["O", 0.1062, 0.6233, 0.4662], ["O", 0.6999, 0.5305, 0.4196], ["O", 0.7903, 0.0405, 0.8555], ["Ti", 0.3962, 0.5002, 0.3543], ["O", 0.3969, 0.6003, 0.7783], ["O", 0.9773, 0.6132, 0.8055], ["Ti", 0.5659, 0.6247, 0.7955], ["O", 0.4176, 0.8128, 0.7008], ["O", 0.2132, 0.277, 0.4625], ["O", 0.0526, 0.8962, 0.8847], ["O", 0.086, 0.0834, 0.3297], ["O", 0.1268, 0.6614, 0.694], ["O", 0.5853, 0.8349, 0.4333], ["Ti", 0.4233, 0.7788, 0.7714], ["O", 0.7733, 0.7631, 0.441], ["Ti", 0.0219, 0.9445, 0.7346], ["O", 0.8038, 0.8736, 0.3544], ["O", 0.5569, 0.1042, 0.5203], ["O", 0.954, 0.2994, 0.3324], ["O", 0.3432, 0.3795, 0.6619], ["Ti", 0.1616, 0.2772, 0.6851], ["O", 0.8088, 0.4844, 0.718], ["O", 0.5434, 0.3034, 0.6978], ["O", 0.0291, 0.2045, 0.5475], ["O", 0.1719, 0.3174, 0.7533], ["O", 0.3052, 0.5469, 0.5228], ["O", 0.4112, 0.4076, 0.5652], ["O", 0.226, 0.8121, 0.3834], ["Ti", 0.6643, 0.7327, 0.6133], ["O", 0.8033, 0.2391, 0.5623], ["Ti", 0.8728, 0.2583, 0.4008], ["O", 0.6051, 0.1496, 0.8661], ["O", 0.7702, 0.07, 0.7576], ["O", 0.9841, 0.3191, 0.4576], ["Ti", 0.5439, 0.3201, 0.7744], ["O", 0.2844, 0.0769, 0.3691], ["Ti", 0.4882, 0.3549, 0.6341], ["Ti", 0.3234, 0.8232, 0.6437], ["O", 0.4543, 0.4107, 0.777], ["Ti", 0.719, 0.2946, 0.6817], ["O", 0.9088, 0.5875, 0.6161], ["Ti", 0.7055, 0.6109, 0.4918], ["Ti", 0.4542, 0.2333, 0.4006], ["O", 0.5156, 0.5533, 0.4699], ["O", 0.944, 0.9896, 0.4699], ["Ti", 0.0631, 0.5594, 0.6332], ["Ti", 0.8135, 0.4179, 0.5708], ["O", 0.846, 0.7688, 0.63], ["Ti", 0.7984, 0.9366, 0.8022], ["O", 0.9934, 0.9946, 0.8025], ["Ti", 0.7892, 0.624, 0.6892], ["O", 0.9195, 0.7429, 0.5181], ["O", 0.1453, 0.4059, 0.6367], ["O", 0.4337, 0.0394, 0.4254], ["O", 0.8789, 0.3284, 0.8322], ["O", 0.1643, 0.9254, 0.7766], ["O", 0.6586, 0.3314, 0.6124], ["O", 0.2491, 0.7333, 0.7933], ["Ti", 0.1103, 0.736, 0.7622], ["Si", 0.2288, 0.0445, 0.6383], ["O", 0.6696, 0.7091, 0.5424], ["O", 0.457, 0.9325, 0.6019], ["Si", 0.4573, 0.0547, 0.8379], ["Ti", 0.9711, 0.2862, 0.5933], ["Ti", 0.0956, 0.4397, 0.3], ["Ti", 0.0354, 0.1915, 0.4723], ["O", 0.7439, 0.4845, 0.5218], ["O", 0.698, 0.2571, 0.7591], ["O", 0.9021, 0.3801, 0.6511], ["O", 0.1074, 0.9579, 0.5944], ["O", 0.7803, 0.5607, 0.3266], ["O", 0.9614, 0.1721, 0.6582], ["O", 0.6821, 0.6328, 0.7395], ["O", 0.2598, 0.6406, 0.6081], ["Ti", 0.4428, 0.6794, 0.4632], ["Ti", 0.7844, 0.9422, 0.4179], ["O", 0.6202, 0.2987, 0.3687], ["Ti", 0.7421, 0.1573, 0.8209], ["O", 0.4623, 0.514, 0.8636], ["O", 0.4789, 0.647, 0.6271], ["O", 0.5745, 0.6231, 0.3418], ["O", 0.139, 0.7395, 0.5797], ["O", 0.7426, 0.7576, 0.84], ["O", 0.7027, 0.9097, 0.6308], ["O", 0.2665, 0.4553, 0.3037], ["O", 0.182, 0.4207, 0.8588], ["O", 0.3453, 0.5854, 0.4059], ["Ti", 0.3826, 0.3808, 0.4926], ["O", 0.2373, 0.207, 0.8445], ["H", 0.0403, 0.1178, 0.3536], ["H", 0.0117, 0.9958, 0.3197], ["H", 0.9617, 0.4279, 0.2179], ["H", 0.2021, 0.0816, 0.3534], ["H", 0.0934, 0.4055, 0.8488], ["H", 0.4456, 0.5649, 0.891], ["H", 0.0815, 0.8393, 0.9023], ["H", 0.8114, 0.7372, 0.8514]]}, "structure_after_r2scan": {"lattice_angstrom": [[11.424, 0.0, 0.0], [-5.712, 9.894, 0.0], [0.0, 0.0, 24.425]], "sites_fractional": [["W", 0.2044, 0.7215, 0.0562], ["Se", 0.869, 0.3875, 0.9875], ["Se", 0.8688, 0.3875, 0.1234], ["W", 0.3703, 0.0549, 0.0566], ["Se", 0.0367, 0.7205, 0.9887], ["Se", 0.0365, 0.721, 0.1244], ["W", 0.2023, 0.2218, 0.0567], ["Se", 0.8692, 0.8882, 0.9879], ["Se", 0.8694, 0.8881, 0.1247], ["W", 0.3696, 0.5546, 0.0558], ["Se", 0.0361, 0.2211, 0.9874], ["Se", 0.0356, 0.2217, 0.1246], ["W", 0.5366, 0.8882, 0.0562], ["Se", 0.2034, 0.5551, 0.9872], ["Se", 0.204, 0.5551, 0.1241], ["W", 0.5362, 0.3879, 0.0562], ["Se", 0.2042, 0.0564, 0.989], ["Se", 0.2029, 0.0549, 0.1249], ["W", 0.703, 0.7212, 0.0561], ["Se", 0.3687, 0.3867, 0.988], ["Se", 0.3697, 0.3886, 0.1247], ["W", 0.8694, 0.0548, 0.0561], ["Se", 0.5367, 0.7217, 0.9875], ["Se", 0.5361, 0.7211, 0.1243], ["W", 0.7018, 0.2203, 0.0558], ["Se", 0.3706, 0.8887, 0.9879], ["Se", 0.3702, 0.8878, 0.1248], ["W", 0.8685, 0.5544, 0.056], ["Se", 0.5355, 0.2212, 0.9876], ["Se", 0.5366, 0.2217, 0.1247], ["W", 0.0361, 0.8883, 0.0564], ["Se", 0.7023, 0.5544, 0.9874], ["Se", 0.7027, 0.5547, 0.1246], ["W", 0.037, 0.3884, 0.0557], ["Se", 0.7029, 0.0545, 0.9875], ["Se", 0.7029, 0.0547, 0.1245], ["O", 0.1001, 0.5697, 0.3338], ["O", 0.3098, 0.9867, 0.8708], ["O", 0.4881, 0.9459, 0.804], ["Ti", 0.7871, 0.024, 0.6833], ["O", 0.6886, 0.1184, 0.6575], ["Ti", 0.8253, 0.4311, 0.7937], ["O", 0.4193, 0.141, 0.7927], ["O", 0.8744, 0.4385, 0.3938], ["O", 0.0491, 0.4183, 0.2308], ["Ti", 0.1762, 0.0172, 0.8409], ["O", 0.0155, 0.4565, 0.5594], ["O", 0.6789, 0.4286, 0.8198], ["O", 0.9671, 0.7346, 0.3955], ["O", 0.6035, 0.7986, 0.7809], ["O", 0.6672, 0.9778, 0.5224], ["O", 0.2573, 0.9252, 0.6667], ["Ti", 0.5793, 0.0263, 0.4677], ["O", 0.885, 0.102, 0.4118], ["Ti", 0.1994, 0.635, 0.5264], ["Ti", 0.6211, 0.0489, 0.578], ["Si", 0.7438, 0.444, 0.3722], ["Ti", 0.9844, 0.765, 0.5871], ["Ti", 0.9886, 0.8383, 0.4576], ["O", 0.1727, 0.9263, 0.4599], ["Ti", 0.3262, 0.4983, 0.6002], ["O", 0.8471, 0.9133, 0.7165], ["O", 0.3564, 0.1635, 0.6136], ["Ti", 0.2823, 0.3719, 0.8179], ["O", 0.1479, 0.0814, 0.6839], ["O", 0.7089, 0.168, 0.4329], ["Ti", 0.7481, 0.6747, 0.363], ["Ti", 0.0723, 0.6462, 0.3932], ["O", 0.962, 0.7563, 0.7146], ["O", 0.3623, 0.7706, 0.4942], ["O", 0.3901, 0.3428, 0.3842], ["Si", 0.2759, 0.9479, 0.41], ["O", 0.629, 0.534, 0.6361], ["O", 0.4676, 0.2733, 0.4714], ["O", 0.1009, 0.6164, 0.464], ["O", 0.7014, 0.5218, 0.4175], ["O", 0.7776, 0.0268, 0.8549], ["Ti", 0.3988, 0.5004, 0.3603], ["O", 0.3893, 0.5919, 0.778], ["O", 0.9724, 0.6006, 0.8025], ["Ti", 0.5603, 0.6154, 0.7943], ["O", 0.4139, 0.7997, 0.6994], ["O", 0.206, 0.2501, 0.4678], ["O", 0.0441, 0.8982, 0.886], ["O", 0.0827, 0.0855, 0.3317], ["O", 0.1228, 0.6521, 0.6925], ["O", 0.5944, 0.8509, 0.4328], ["Ti", 0.4189, 0.7704, 0.7708], ["O", 0.7707, 0.7491, 0.4401], ["Ti", 0.0154, 0.9333, 0.7328], ["O", 0.8062, 0.8612, 0.3516], ["O", 0.5429, 0.1004, 0.5258], ["O", 0.9721, 0.2916, 0.3381], ["O", 0.3391, 0.3675, 0.6588], ["Ti", 0.1578, 0.265, 0.6829], ["O", 0.8034, 0.4732, 0.7162], ["O", 0.5399, 0.2959, 0.696], ["O", 0.0055, 0.1771, 0.5471], ["O", 0.1682, 0.3097, 0.7501], ["O", 0.3017, 0.5363, 0.5229], ["O", 0.4117, 0.398, 0.5617], ["O", 0.2318, 0.8079, 0.3806], ["Ti", 0.6581, 0.7229, 0.6107], ["O", 0.7997, 0.236, 0.5606], ["Ti", 0.8861, 0.2736, 0.4051], ["O", 0.5945, 0.1438, 0.8646], ["O", 0.7632, 0.0585, 0.7564], ["O", 0.0107, 0.3264, 0.4567], ["Ti", 0.536, 0.3119, 0.7729], ["O", 0.2811, 0.0705, 0.3698], ["Ti", 0.4853, 0.3449, 0.631], ["Ti", 0.3171, 0.8071, 0.643], ["O", 0.4467, 0.4033, 0.7743], ["Ti", 0.7117, 0.285, 0.6818], ["O", 0.9027, 0.5759, 0.6149], ["Ti", 0.6949, 0.5974, 0.4902], ["Ti", 0.4541, 0.2276, 0.4], ["O", 0.5101, 0.5422, 0.4668], ["O", 0.9558, 0.9778, 0.4631], ["Ti", 0.0566, 0.5471, 0.6329], ["Ti", 0.8081, 0.4087, 0.5694], ["O", 0.8386, 0.7575, 0.6267], ["Ti", 0.7919, 0.9273, 0.8015], ["O", 0.9851, 0.9879, 0.7998], ["Ti", 0.7834, 0.6133, 0.6875], ["O", 0.914, 0.7304, 0.5179], ["O", 0.1403, 0.3882, 0.6319], ["O", 0.4355, 0.038, 0.4235], ["O", 0.8671, 0.3131, 0.8308], ["O", 0.1507, 0.913, 0.7763], ["O", 0.6535, 0.3202, 0.611], ["O", 0.2467, 0.7308, 0.7922], ["Ti", 0.105, 0.7271, 0.7611], ["Si", 0.2258, 0.0326, 0.6371], ["O", 0.6588, 0.7036, 0.5386], ["O", 0.4516, 0.9108, 0.6001], ["Si", 0.4485, 0.0461, 0.8356], ["Ti", 0.9619, 0.2726, 0.5939], ["Ti", 0.1015, 0.4303, 0.3005], ["Ti", 0.0267, 0.1752, 0.4744], ["O", 0.7332, 0.4743, 0.5213], ["O", 0.6892, 0.2455, 0.7575], ["O", 0.8988, 0.3693, 0.6506], ["O", 0.1055, 0.9461, 0.5926], ["O", 0.7796, 0.5538, 0.323], ["O", 0.9543, 0.1599, 0.6578], ["O", 0.6759, 0.6217, 0.7373], ["O", 0.252, 0.6251, 0.6082], ["Ti", 0.4484, 0.685, 0.4663], ["Ti", 0.78, 0.9157, 0.4173], ["O", 0.6115, 0.2967, 0.3617], ["Ti", 0.7276, 0.1416, 0.8206], ["O", 0.4589, 0.5055, 0.8613], ["O", 0.4737, 0.6352, 0.6257], ["O", 0.5744, 0.6151, 0.3432], ["O", 0.1324, 0.7241, 0.5787], ["O", 0.7351, 0.7469, 0.8379], ["O", 0.695, 0.8981, 0.6288], ["O", 0.2746, 0.4526, 0.3082], ["O", 0.1742, 0.4157, 0.8551], ["O", 0.3507, 0.5953, 0.4085], ["Ti", 0.3814, 0.3645, 0.4891], ["O", 0.2324, 0.2022, 0.8415], ["H", 0.0466, 0.1325, 0.3524], ["H", 0.0025, 0.0021, 0.321], ["H", 0.9647, 0.394, 0.2127], ["H", 0.2011, 0.0777, 0.3554], ["H", 0.0782, 0.385, 0.8536], ["H", 0.4473, 0.5537, 0.8915], ["H", 0.0709, 0.8453, 0.9087], ["H", 0.8002, 0.7262, 0.8538]]}, "definitions": "The barrier for holes is the channel's valence edge less the insulator's, and that for electrons is the insulator's conduction edge less the channel's. By our own rule, the glass's valence edge passes over one filled level for every 20 anions, which in oxides usually puts it 0.2 to 0.7 eV under the highest, and with nitrogen can put it further. Its conduction edge passes over up to as many empty levels that are spread over fewer than ten atoms.", "run_times": ["r²SCAN and HSE06 on the channel in our DFT code, 2 runs (3 to 12 atoms): 24 to 45 s each on 16 vCPUs (AMD EPYC, Intel Xeon).", "melt, quench and vibrations of the glass with PET-MAD, 6 runs (108 atoms): 3,238 to 3,544 s each on 4 vCPUs (AMD EPYC).", "r²SCAN relaxation of the glass in our DFT code, 6 runs (108 atoms): 211 to 749 s each on 16 vCPUs (AMD EPYC, Intel Xeon).", "levels of the glass in our DFT code, once with HSE06 and twice with dielectric-dependent PBE0, 6 runs (108 atoms): 334 to 877 s each on 16 vCPUs (AMD EPYC, Intel Xeon).", "melt and quench of the film with PET-MAD, 16 runs (135 atoms): 866 to 2,298 s each on 4 vCPUs (AMD EPYC, Intel Xeon).", "relaxation of the sheet on the film with PET-MAD and D3, 16 runs (171 atoms): 312 to 675 s each on 4 vCPUs (AMD EPYC, Intel Xeon).", "r²SCAN+rVV10 relaxation of the stack in our DFT code, 16 runs (171 atoms): 94 to 310 s each on 16 vCPUs (AMD EPYC, Intel Xeon)."]}